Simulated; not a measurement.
{"formula": "HfPd8", "space_group": "I4/mmm", "property": "orbital make-up of the electronic states", "method": {"name": "r²SCAN, with Löwdin's projections of the states", "program": "our DFT code", "known_error": "In our tests on 61 crystals, our DFT code and VASP agreed within 0.05 eV on a centre and 1 point on a share nine times in ten, but another choice of orbitals often changes a share by 10 to 60% of itself, and typically moves a centre by 0.1 eV, or by 0.3 for an early metal's d and 0.7 for a metal's p."}, "notes": ["Our DFT code projects the states on free atoms' orbitals, made orthogonal by Löwdin's method, and our own script averages over energy, so counts and shares are approximate.", "A shell's centre is the mean energy of the middle 80% of its filled states, over all its element's atoms, and its marks are the means around their 10% and 90% points. Its count includes its share of the bonds, so a formally empty shell has one too.", "Energies are from the Fermi level, and states are counted down to −12 eV, or −17 for Hf 5d. A shell may have gaps between its marks, so its centre is a mean and needn't be a level. Weight in a distant band can pull a mark far out, and the centre too.", "Densities of states are of both spins, and are converged to about 5%, except beside narrow peaks and in dips. Those at the Fermi level are averaged over about 0.1 eV, so beside a steep edge they take in its tail.", "The rest of the states lies in shells that aren't named, such as most elements' outer s, or in no orbital, as between the atoms. Most metals' empty p shells aren't projected on, so their neighbours' counts and shares take in part of that weight.", "These states are calculated without spin–orbit coupling, which would split Hf 5d."], "structure": {"cell": {"a": 8.366, "c": 3.943}, "sites": [["Hf", "2a", 0, 0, 0], ["Pd", "8h", 0.3339, 0.3339, 0], ["Pd", "8i", 0.3319, 0, 0]], "relaxed_in": "r²SCAN", "starting_structure": "a calculated one from the Alexandria database"}, "values": {"filled_shells": {"Hf 5d": {"electrons_per_atom": 2.6, "centre_eV": -3.16, "lower_mark_eV": -4.9, "upper_mark_eV": -1.0}, "Pd 4d": {"electrons_per_atom": 9.3, "centre_eV": -2.64, "lower_mark_eV": -4.6, "upper_mark_eV": -0.7}}, "states_at_the_fermi_level_per_eV_per_atom": 0.82, "mean_states_per_eV_per_atom_in_ranges_from_the_fermi_level": {"−1.5 to 0 eV": 1.55, "−0.3 to 0 eV": 1.22, "0 to 0.3 eV": 0.51, "0 to 1.5 eV": 0.33}, "shares_at_the_fermi_level_percent": {"Pd 4d": 86, "Hf 5d": 3, "the rest": 11}, "states_at_the_fermi_level_per_eV_per_atom_of_its_element": {"Hf 5d": 0.25, "Pd 4d": 0.79}}, "ground_state": {"method": "r²SCAN", "program": "our DFT code", "energy_above_hull_meV_per_atom": 0, "magnetic_order": "none"}, "notes_on_the_results": {"notes": ["Within 1.5 eV of the Fermi level the density of states, per eV and atom and averaged over about 0.1 eV, is highest (2.08) at −1.00 eV. Within 1.5 eV of the Fermi level it is lowest (0.21) at +1.35 eV."]}, "run_times": {"this_property": ["Our DFT code, r²SCAN single point with density of states (9 atoms, 10×10×10 k-mesh, 18×18×18 k-mesh for the density of states): 38 s on 16 vCPUs (AMD EPYC)."]}}